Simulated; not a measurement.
{"formula": "V3Co2Pt2", "space_group": "Cmmm", "property": "orbital make-up of the electronic states", "method": {"name": "r²SCAN, with Löwdin's projections of the states", "program": "our DFT code", "known_error": "In our tests on 61 crystals, our DFT code and VASP agreed within 0.05 eV on a centre and 1 point on a share nine times in ten, but another choice of orbitals often changes a share by 10 to 60% of itself, and typically moves a centre by 0.1 eV, or by 0.3 for an early metal's d and 0.7 for a metal's p."}, "notes": ["Our DFT code projects the states on free atoms' orbitals, made orthogonal by Löwdin's method, and our own script averages over energy, so counts and shares are approximate.", "A shell's centre is the mean energy of the middle 80% of its filled states, over all its element's atoms, and its marks are the means around their 10% and 90% points. Its count includes its share of the bonds, so a formally empty shell has one too.", "Energies are from the Fermi level, and states are counted down to −12 eV, or −17 for V 3d. A shell may have gaps between its marks, so its centre is a mean and needn't be a level. Weight in a distant band can pull a mark far out, and the centre too.", "Densities of states are of both spins, and are converged to about 5%, except beside narrow peaks and in dips. Those at the Fermi level are averaged over about 0.1 eV, so beside a steep edge they take in its tail.", "The rest of the states lies in shells that aren't named, such as most elements' outer s, or in no orbital, as between the atoms. Most metals' empty p shells aren't projected on, so their neighbours' counts and shares take in part of that weight.", "These states are calculated without spin–orbit coupling, which would split Pt 5d.", "The remaining notes are on the crystal's structure and ground state.", "r²SCAN puts the magnetic metals Cr, Fe and Co too low in energy beside many of their compounds, so one that has been made can seem unstable, most of all where that element is among its competing phases.", "r²SCAN can give a metal moments that are too large, or that the real one lacks, and can choose the wrong order."], "caution": "The crystal's structure or ground state is in some doubt; see the notes after the results.", "structure": {"cell": {"a": 3.791, "b": 18.216, "c": 2.686}, "sites": [["V", "2a", 0, 0, 0], ["V", "4i", 0, 0.1612, 0], ["Co", "4j", 0, 0.285, 0.5], ["Pt", "4j", 0, 0.4238, 0.5]], "relaxed_in": "r²SCAN", "starting_structure": "a calculated one from the Alexandria database"}, "values": {"filled_shells": {"V 3d": {"electrons_per_atom": 3.9, "centre_eV": -1.99, "lower_mark_eV": -5.0, "upper_mark_eV": -0.4}, "Co 3d": {"electrons_per_atom": 7.8, "centre_eV": -2.56, "lower_mark_eV": -4.4, "upper_mark_eV": -0.8}, "Pt 5d": {"electrons_per_atom": 8.9, "centre_eV": -4.14, "lower_mark_eV": -5.9, "upper_mark_eV": -1.8}}, "states_at_the_fermi_level_per_eV_per_atom": 0.76, "mean_states_per_eV_per_atom_in_ranges_from_the_fermi_level": {"−1.5 to 0 eV": 1.12, "−0.3 to 0 eV": 0.85, "0 to 0.3 eV": 0.8, "0 to 1.5 eV": 1.1}, "shares_at_the_fermi_level_percent": {"V 3d": 54, "Co 3d": 27, "Pt 5d": 9, "the rest": 10}, "states_at_the_fermi_level_per_eV_per_atom_of_its_element": {"V 3d": 0.96, "Co 3d": 0.72, "Pt 5d": 0.24}}, "ground_state": {"method": "r²SCAN", "program": "our DFT code", "energy_above_hull_meV_per_atom": 123, "magnetic_order": "ferrimagnetic"}, "notes_on_the_results": {"notes": ["Within 1.5 eV of the Fermi level the density of states, per eV and atom and averaged over about 0.1 eV, is highest (1.70) at +1.35 eV. Within 1.5 eV of the Fermi level it is lowest (0.73) at +0.60 eV.", "The remaining notes are on the crystal's structure and ground state.", "In its magnetic order, a distortion shifts atoms by up to 0.03 Å, which is averaged out in the structure that is given."]}, "run_times": {"this_property": ["Our DFT code, r²SCAN single point with density of states (14 atoms, 700 k-points, 3,888-point k-mesh for the density of states, spin-polarised): 8.7 min on 16 vCPUs (Intel Xeon)."]}}